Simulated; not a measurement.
{"title": "H₂O breaking the Si–N back bond (to *N) of (*N)₂(*NH)Si(OH), on amorphous Si₃N₄ with 4.3 NH₂ and 4.3 NH per nm², at site 2", "sort": "cleavage of a back bond", "process": "chemical etching, by neutral molecules or atoms in a vacuum, with no ions, light or solvent", "equation": "(*N)₂(*NH)Si(OH) + H₂O(g) → (*N)(*NH)Si(OH)₂ + *NH", "notation": "A star marks an atom that is bound to the rest of the solid, a dot a dangling bond, and (g) one molecule or atom in the gas.", "surface": "amorphous Si₃N₄ with 4.3 NH₂ and 4.3 NH per nm². On the reacting Si atom, OH took the place of NH₂. The values are those of this slab's site 2 alone, and a glass's other sites can differ widely, even with the same formula.", "molecules": ["H₂O, water"], "series": [{"series": "A molecule breaks one of a surface atom's bonds (the etchant: H₂O; the surface: amorphous Si₃N₄ with 4.3 NH₂ and 4.3 NH per nm²; the site: 2; the bond: to *N (a back bond); the atom's end groups: (OH); the atom's bonds to the solid: 3)", "what_changes": "the proton's relay", "here": "none"}, {"series": "A molecule breaks one of a surface atom's bonds (the etchant: H₂O; the proton's relay: none; the surface: amorphous Si₃N₄ with 4.3 NH₂ and 4.3 NH per nm²; the site: 2; the atom's end groups: (OH); the atom's bonds to the solid: 3; the kind of bond: one to the solid)", "what_changes": "the bond", "here": "to *N (a back bond)"}, {"series": "A molecule breaks one of a surface atom's bonds (the etchant: H₂O; the proton's relay: none; the surface: amorphous Si₃N₄ with 4.3 NH₂ and 4.3 NH per nm²; the site: 2; the bond: to *N (a back bond); the atom's bonds to the solid: 3)", "what_changes": "the atom's end groups", "here": "(OH)"}, {"series": "A molecule breaks one of a surface atom's bonds (the etchant: H₂O; the proton's relay: none; the atom's end groups: (OH); the atom's bonds to the solid: 3; the kind of bond: one to the solid)", "what_changes": "the surface and its site, and where an atom has unlike bonds the one that breaks", "here": "amorphous Si₃N₄ with 4.3 NH₂ and 4.3 NH per nm²; site 2; (*N)₂(*NH)Si(OH); bond to *N (a back bond)"}, {"series": "A molecule breaks one of a surface atom's bonds (the etchant: H₂O; the proton's relay: none; the surface: amorphous Si₃N₄ with 4.3 NH₂ and 4.3 NH per nm²; the site: 2; the atom's end groups at first: (OH); the kind of bond: one to the solid; the earlier steps' gas: H₂O)", "what_changes": "the number of earlier steps on that atom, and where an atom has unlike bonds the one that breaks", "here": "0, (*N)₂(*NH)Si(OH), bond to *N (a back bond)"}], "method": {"slab": "The slab was cut from a glass that learned NEP potentials quenched from the melt, and that r²SCAN+rVV10 relaxed to zero stress. Its lower part is held, and the cut bonds there are capped with H. The learned PET-MAD-S 1.6 annealed both the glass and the slab's top, and r²SCAN+rVV10 then chose among several forms. For this record DFT relaxed all but the 39 held atoms of the slab's 104 (Si₃₁N₄₅H₂₇O), in a periodic cell of 10.73 by 10.87 Å at 87° (1.16 nm²) that is 22.5 Å high. The cell's sides and the held atoms' places were set beforehand, with our DFT code, another plane-wave PAW code.", "dft": "Plane-wave PAW DFT in VASP 6.6.1, with a cutoff of 500 eV, the Γ point alone, Gaussian smearing of 0.01 eV and a dipole correction. Each gas is one molecule in a box, at the same cutoff. The PAW datasets are VASP's H_GW, N_GW_new, O_GW_new and Si, whose projectors are applied in real space on slabs. Structures were converged on r²SCAN+rVV10's own forces, to 0.03 eV/Å unless a doubt says otherwise, by our optimiser, in which a learned potential only chooses the next point. Each energy is then a single point from a fresh start, with its total moment held at a whole number. Where a closed shell on a slab had orbitals that polarise easily, or a narrow gap, a start with opposed moments was tried too, and a triplet if that won, if the gap was narrow or, in r²SCAN+rVV10, if one atom had filled and empty levels close together. A molecule with a small gap was tried at other total moments. Other methods began from r²SCAN+rVV10's moments, and on a slab kept an open shell's total. The lowest state is given, and that search can miss a lower one. The values in HSE06-D3(BJ), rev-vdW-DF2 and RPBE are such single points on r²SCAN+rVV10's structures, and not those methods' own minima or saddles. RPBE has no dispersion term, so can put a state that dispersion binds, as it does a large adsorbed molecule, far too high. Short launches in RPBE start each run, seed its spins, and print the charges of r²SCAN+rVV10's orbitals, which they then hold still. Their energies and forces, of which VASP can warn, aren't used. HSE06's exact exchange is on VASP's coarser grid (PRECFOCK = Fast), which by an estimate puts about 1% of such cases off by 0.02 to 0.05 eV, or over 10% of a small value.", "search": "Paths were searched with the potential PET-MAD (PET-MAD-S 1.6, learned from r²SCAN without spin), with D3(BJ) added. From 2 choices of reacting atoms it relaxed 179 poses with the bonds half made, tried to climb from 26 of them to saddles, and drove the bonds from 16 other starts, and found 21 paths, repeats included. 3 of the lowest paths were then tried in DFT. The record gives one that runs downhill from the gas if there is one, and otherwise the lowest, preferring those without side reactions. Each saddle has a negative curvature in DFT, and was followed down on both sides. A lower path, or another reaction altogether, may exist. Any barrier between the gas and the path's start wasn't searched for in DFT. Beside those counts, a second search from 38 new starts, with another learned potential, offered DFT no further path. The lowest product was also sought by a second search, from new starts.", "zero_point_terms": "They are harmonic, from the vibrations of 12 atoms at and around the reacting bonds, with all the others held. DFT's are from central differences of 0.03 Å, which soften the turning of an X–H, so that a free H₂'s or HF's reads up to about 200i cm⁻¹. "}, "known_errors": ["Where 17 saddles from the same search were set against experiments, mostly for small molecules on silicon and metals, r²SCAN+rVV10's energy from the gas was off by 0.38 eV on average (70% of their mean size), and too low in 16. Against seven measured activation energies of eliminations from silanes, halodisilanes and germanes in the gas, r²SCAN+rVV10 with zero-point terms was off by 0.18 eV on average (8%), and missed our mark on the changes between like reactions (0.28 eV off, or about 100% of their mean size). On those molecules ωB97M-V (7%) and CCSD(T) (5%) met our marks. The highest step of one atom's removal didn't predict the measured activation energies of eight whole etches of Si and SiO₂, and missed our mark. Three of those, all by halogens or their atoms, had a stage for which no path to a stable product was found, and the other five were off by 0.8 eV on average (about 80%). These checks, and any counts of repeated searches, are from calculations in our DFT code, another code. The quickest 26 of 28 steps that were searched afresh in both codes had the same sort of outcome, though in one a search found only a part of the path. Their r²SCAN+rVV10 barriers and other energies differed by a mean 0.018 eV (under 2%), and by at most 0.05 eV but for two reaction energies (0.13 and 0.28 eV), whose searches probably found different products. The other 2 weren't compared.", "In a random 44 steps with a whole barrier, a harder search from another seed moved that by a mean 0.04 eV (3%), and lowered no highest saddle by over 0.05 eV, but in two it found only a barrier 0.3 or 0.5 eV (5 or 48%) higher. Of eight with a partial or stray path, it lowered one by 1.05 eV (75% of those barriers' mean). Of 11 with no barrier, it gave a saddle in one. ", "Energies are electronic ones, extrapolated to no smearing, with no zero-point, thermal or entropy terms and no spin–orbit coupling. They hold for this slab and coverage, and the slab's size wasn't varied for this case."], "doubts": ["This is one patch of 1.2 nm² of one glass, whose sites differ from each other and from other patches'. Its top has tetrahedra that share an edge, which may be unusually reactive.", "Some of these results are doubtful; see the notes after them."], "reacting_bonds": {"mechanism_searched": "The reacting Si atom gains OH, and the N atom from which it parts gains H.", "site_and_mechanism": "directly", "bonds_to_form": ["Si62–O105", "N48–H106"], "bonds_to_break": ["O105–H106", "Si62–N48"]}, "outcome": "One saddle was found on the path.", "values": [{"quantity": "barrier", "definition": "The energy of the saddle less that of the adsorbed complex. The path itself starts 0.47 eV above the latter, and no barrier between those two was calculated.", "eV": {"r²SCAN+rVV10": 1.55, "HSE06-D3(BJ)": 1.65, "rev-vdW-DF2": 1.54, "RPBE": 1.77}, "agreement": "The slab's 3 methods with dispersion span 0.11 eV, or 7% of r²SCAN+rVV10's value.", "zero_point_term_to_add_eV": {"r²SCAN+rVV10": 0.0}}, {"quantity": "saddle's energy from the gas", "definition": "The energy of the saddle less that of the reactants apart. It's negative where the saddle lies below the gas's level.", "eV": {"r²SCAN+rVV10": 0.78, "HSE06-D3(BJ)": 0.91, "rev-vdW-DF2": 0.8, "RPBE": 1.41}, "agreement": "The slab's 3 methods with dispersion agree on the sign, and span 0.13 eV, or 17% of r²SCAN+rVV10's value. RPBE, without dispersion, has the same sign as r²SCAN+rVV10.", "zero_point_term_to_add_eV": {"r²SCAN+rVV10": 0.1}}, {"quantity": "reverse barrier", "definition": "The energy of the saddle less that of the path's end.", "eV": {"r²SCAN+rVV10": 2.72, "HSE06-D3(BJ)": 2.76, "rev-vdW-DF2": 2.44, "RPBE": 2.72}, "agreement": "The slab's 3 methods with dispersion span 0.32 eV, or 12% of r²SCAN+rVV10's value.", "zero_point_term_to_add_eV": {"r²SCAN+rVV10": -0.03}}, {"quantity": "adsorption energy", "definition": "The energy of the adsorbed complex less that of the reactants apart. It's negative where the gas binds, before it reacts. Only places near the reacting sites were searched.", "eV": {"r²SCAN+rVV10": -0.77, "HSE06-D3(BJ)": -0.74, "rev-vdW-DF2": -0.74, "RPBE": -0.36}, "agreement": "The slab's 3 methods with dispersion agree on the sign, and span 0.03 eV, or 4% of r²SCAN+rVV10's value. RPBE, without dispersion, has the same sign as r²SCAN+rVV10.", "zero_point_term_to_add_eV": {"r²SCAN+rVV10": 0.1}}, {"quantity": "reaction energy", "definition": "The energy of the path's end less that of the reactants apart. It's negative where the step releases energy. The product is the minimum in which this path ends, and may not be the lowest.", "eV": {"r²SCAN+rVV10": -1.94, "HSE06-D3(BJ)": -1.85, "rev-vdW-DF2": -1.63, "RPBE": -1.32}, "agreement": "The slab's 3 methods with dispersion agree on the sign, and span 0.31 eV, or 16% of r²SCAN+rVV10's value. RPBE, without dispersion, has the same sign as r²SCAN+rVV10.", "zero_point_term_to_add_eV": {"r²SCAN+rVV10": 0.13}}], "rate_constants": {"about": "log₁₀ of rates in s⁻¹ over one saddle at one site, by harmonic transition-state theory. Each takes its method's energies, and r²SCAN+rVV10's quantum vibrations of the atoms that the zero-point terms cover, with those under 50 cm⁻¹ raised to that. The spread is that of the methods with dispersion. It isn't the whole error, since tunnelling, other paths, anharmonic motion and the other atoms' entropy are left out. None is given where a barrier is too low for the theory, or from a molecule that the method binds by under 3kT. They haven't been checked against measurements, and aren't rates of growth or etching.", "tables": [{"of": "From the gas over the saddle. It's for a free site and an ideal gas at 1 Torr, and holds while adsorbed molecules mostly desorb again. None is given where they would mostly fill the site.", "rates": [{"celsius": 250, "log10_per_second": {"r²SCAN+rVV10": -6.4, "HSE06-D3(BJ)": -7.7, "rev-vdW-DF2": -6.7, "RPBE": -12.5}, "spread_in_decades": 1.3}, {"celsius": 600, "log10_per_second": {"r²SCAN+rVV10": -3.1, "HSE06-D3(BJ)": -3.8, "rev-vdW-DF2": -3.2, "RPBE": -6.7}, "spread_in_decades": 0.7}]}, {"of": "From the adsorbed complex over the saddle. The molecule can desorb instead, so this doesn't rank gases by how readily they react.", "rates": [{"celsius": 25, "log10_per_second": {"r²SCAN+rVV10": -14.2, "HSE06-D3(BJ)": -15.8, "rev-vdW-DF2": -14.1, "RPBE": -17.8}, "spread_in_decades": 1.7}, {"celsius": 250, "log10_per_second": {"r²SCAN+rVV10": -3.0, "HSE06-D3(BJ)": -3.9, "rev-vdW-DF2": -2.9, "RPBE": -5.0}, "spread_in_decades": 1.0}, {"celsius": 600, "log10_per_second": {"r²SCAN+rVV10": 3.0, "HSE06-D3(BJ)": 2.4, "rev-vdW-DF2": 3.0, "RPBE": 1.7}, "spread_in_decades": 0.6}]}, {"of": "Backwards from the path's end over the saddle.", "rates": [{"celsius": 25, "log10_per_second": {"r²SCAN+rVV10": -33.0, "HSE06-D3(BJ)": -33.8, "rev-vdW-DF2": -28.3, "RPBE": -33.1}, "spread_in_decades": 5.5}, {"celsius": 250, "log10_per_second": {"r²SCAN+rVV10": -13.4, "HSE06-D3(BJ)": -13.9, "rev-vdW-DF2": -10.7, "RPBE": -13.5}, "spread_in_decades": 3.2}, {"celsius": 600, "log10_per_second": {"r²SCAN+rVV10": -3.0, "HSE06-D3(BJ)": -3.3, "rev-vdW-DF2": -1.4, "RPBE": -3.0}, "spread_in_decades": 1.9}]}]}, "notes": ["A separate search over sites and conformers found no product of this equation alone that lies more than 0.05 eV below this path's."], "states": {"about": "All of these are r²SCAN+rVV10's, unless a key names another method. An atom's number is its place in the cell, and a bonded neighbour is any atom within about 1.3 times the sum of the covalent radii, which at a saddle can be a mere contact. Energies count from the surface before the step, with any arriving gas far away. An imaginary wavenumber is from DFT's curvature along a direction that the optimiser's model gave, so its size is roughly a lower limit. Stiff vibrations are the harmonic ones above 1300 cm⁻¹, of the atoms around the reacting bonds alone. A slab's gap and edges are those of the whole thin slab at its k-points, surface states and underside included, so they aren't the material's own. Where a molecule has no bound empty level, its LUMO is a state of its box. The dipole is the whole cell's, and is positive where its positive end is on top. Bader's charges are from VASP's smooth valence density, in basins that critic2 found, and in tests lay up to 0.23 e from those of our DFT code (about 6% of Si's, and 10% of H's). ", "in_order": [{"state": "the surface before the step", "is": "a minimum", "lengths_Å": {"Si62–N48": 1.86}, "stiff_vibrations_per_cm": [3394, 3546], "bonded_neighbours_Å": {"N48": "Si31 1.73, Si62 1.86, Si61 1.86", "Si62": "O103 1.64, N68 1.71, N56 1.79, N48 1.86"}, "bader_charges_e": {"N48": -2.25, "Si62": 3.09}, "gap_eV": {"r²SCAN+rVV10": 3.83, "HSE06-D3(BJ)": 4.48}, "band_edges_from_the_vacuum_eV": {"r²SCAN+rVV10": {"highest_filled": -4.71, "lowest_empty": -0.88}, "HSE06-D3(BJ)": {"highest_filled": -5.36, "lowest_empty": -0.88}}, "dipole_e_Å": 0.36}, {"state": "the arriving gas", "is": "a molecule of H₂O", "lengths_Å": {"O105–H106": 0.96}, "stiff_vibrations_per_cm": [1629, 3778, 3882], "bonded_neighbours_Å": {"O105": "H106 0.96, H107 0.96", "H106": "O105 0.96"}, "bader_charges_e": {"O105": -1.25, "H106": 0.62}, "homo_lumo_gap_eV": {"r²SCAN+rVV10": 7.19, "HSE06-D3(BJ)": 7.95}}, {"state": "the adsorbed complex", "is": "a minimum off the path, the lowest that was found with the gas whole, which may lie at another site", "energy_eV": -0.77, "lengths_Å": {"O105–H106": 0.97, "H107–N94": 2.07, "H106–O103": 2.13}, "stiff_vibrations_per_cm": [1656, 3319, 3469, 3541, 3720], "bonded_neighbours_Å": {"N94": "H96 1.01, H95 1.01, Si63 1.74", "O103": "H104 0.99, Si62 1.65", "O105": "H106 0.97, H107 0.98", "H106": "O105 0.97", "H107": "O105 0.98"}, "bader_charges_e": {"N94": -1.63, "O103": -1.5, "O105": -1.34, "H106": 0.65, "H107": 0.66, "sum over the atoms from the gas": -0.03}, "gap_eV": {"r²SCAN+rVV10": 3.81, "HSE06-D3(BJ)": 4.53}, "dipole_e_Å": 0.27}, {"state": "the path's start", "is": "a minimum", "energy_eV": -0.3, "lengths_Å": {"Si62–O105": 3.67, "N48–H106": 4.08, "O105–H106": 0.98, "Si62–N48": 1.86}}, {"state": "the saddle", "is": "a saddle", "energy_eV": 0.78, "lengths_Å": {"Si62–O105": 2.13, "N48–H106": 2.41, "O105–H106": 0.97, "Si62–N48": 2.06}, "angles_deg": {"H106–O105–Si62": 107, "N48–Si62–O105": 78, "O105–H106–N48": 92, "Si62–N48–H106": 70}, "stiff_vibrations_per_cm": [1657, 2542, 3560, 3642, 3824], "bonded_neighbours_Å": {"N48": "Si31 1.74, Si61 1.82, Si62 2.06", "Si62": "O103 1.69, O105 2.13, N68 1.71, N56 1.82, N48 2.06", "O105": "H106 0.97, H107 1.03, Si62 2.13", "H106": "O105 0.97"}, "bader_charges_e": {"N48": -2.2, "Si62": 3.06, "O105": -1.37, "H106": 0.66, "sum over the atoms from the gas": -0.06}, "gap_eV": {"r²SCAN+rVV10": 3.73, "HSE06-D3(BJ)": 4.39}, "dipole_e_Å": 0.41}, {"state": "the path's end", "is": "a minimum", "energy_eV": -1.94, "lengths_Å": {"Si62–O105": 1.64, "N48–H106": 1.02, "O105–H106": 2.14, "Si62–N48": 3.36}, "stiff_vibrations_per_cm": [2973, 3477, 3497, 3816], "bonded_neighbours_Å": {"N48": "H106 1.02, Si31 1.72, Si61 1.75", "Si62": "O105 1.64, O103 1.66, N56 1.71, N68 1.72", "O105": "H107 1.00, Si62 1.64", "H106": "N48 1.02"}, "bader_charges_e": {"N48": -1.98, "Si62": 3.17, "O105": -1.53, "H106": 0.45, "sum over the atoms from the gas": -0.4}, "gap_eV": {"r²SCAN+rVV10": 3.91, "HSE06-D3(BJ)": 4.52}, "dipole_e_Å": 0.35}]}, "structures": {"about": "Positions in Å of the reacting groups and the atoms that hold them, with the vacuum along +z. The minima and saddles are r²SCAN+rVV10's. The slab is periodic in its plane, so two bonded atoms may be printed a cell apart.", "the path's start": "Si31 7.49 3.03 9.85; N48 7.75 2.48 11.48; N56 4.74 1.26 12.18; Si61 9.40 2.80 12.31; Si62 6.43 1.74 12.55; N68 7.35 0.35 12.88; O103 6.28 2.53 13.97; O105 6.13 5.19 13.74; H106 5.66 5.64 13.00; H107 7.02 5.04 13.37", "the saddle": "Si31 7.50 3.01 9.86; N48 7.83 2.44 11.46; N56 4.74 1.32 12.27; Si61 9.44 2.75 12.25; Si62 6.42 1.76 12.80; N68 7.44 0.38 12.88; O103 6.26 1.75 14.49; O105 6.53 3.83 13.28; H106 6.68 4.31 12.45; H107 7.48 3.76 13.68", "the path's end": "Si31 7.53 3.03 9.78; N48 8.09 2.53 11.33; N56 4.54 1.17 12.40; Si61 9.55 2.78 12.26; Si62 5.87 1.19 13.48; N68 7.28 0.36 12.95; O103 5.47 0.34 14.84; O105 6.21 2.75 13.83; H106 7.33 2.56 12.01; H107 7.19 2.94 13.98"}, "notes_on_the_results": {"doubts": ["The path's start lies 0.47 eV above the adsorbed complex. No path up to it was converged, so a higher saddle may lie there."]}, "run_times": ["relaxations with the learned potential PET-MAD and D3(BJ) (104 atoms): 99 s on 8 vCPUs (AMD EPYC).", "r²SCAN+rVV10 relaxation in VASP, with the learned potential PET-MAD choosing the steps, 11 runs (104 to 107 atoms): 173 to 537 s each on 32 vCPUs (AMD EPYC, Intel Xeon).", "r²SCAN+rVV10 single point in VASP, after a rough start in RPBE, 14 runs (104 to 107 atoms): 165 to 231 s each on 32 vCPUs (AMD EPYC, Intel Xeon).", "search for the lowest product with the learned potential PET-MAD and D3(BJ) (107 atoms): 808 s on 16 vCPUs (AMD EPYC).", "search for the step's paths with the learned potential PET-MAD and D3(BJ) (107 atoms): 6,947 s on 16 vCPUs (AMD EPYC).", "starts for a second search with the learned potential PET-MAD and D3(BJ) (107 atoms): 341 s on 8 vCPUs (Intel Xeon).", "searches for saddles and their ends with a learned potential, and not DFT (107 atoms): 38 s on one shared H100.", "r²SCAN+rVV10 relaxation of a molecule in VASP, with the learned potential PET-MAD choosing the steps (3 atoms): 79 s on 8 vCPUs (AMD EPYC).", "r²SCAN+rVV10 single point of a molecule in VASP, after a rough start in RPBE (3 atoms): 91 s on 8 vCPUs (AMD EPYC).", "r²SCAN+rVV10 search for saddles and their ends in VASP, with the learned potential PET-MAD choosing the steps (107 atoms): 2,605 s on 32 vCPUs (AMD EPYC).", "first guesses at the step's saddles with the learned potential PET-MAD and D3(BJ) (107 atoms): 276 s on 16 vCPUs (Intel Xeon).", "relaxations with a learned potential, and not DFT (107 atoms): 36 s on one shared H100.", "checks of the proposed structures with the learned potential PET-MAD and D3(BJ) (107 atoms): 31 s on 8 vCPUs (Intel Xeon).", "rev-vdW-DF2 single point of a molecule in VASP, after a rough start in RPBE (3 atoms): 38 s on 8 vCPUs (Intel Xeon).", "RPBE single point of a molecule in VASP, after a rough start in RPBE (3 atoms): 19 s on 8 vCPUs (Intel Xeon).", "HSE06-D3(BJ) single point of a molecule in VASP, after a rough start in RPBE (3 atoms): 25 s on 8 vCPUs (Intel Xeon).", "rev-vdW-DF2 single point in VASP, after a rough start in RPBE, 4 runs (104 to 107 atoms): 106 to 163 s each on 16 vCPUs (AMD EPYC, Intel Xeon).", "RPBE single point in VASP, after a rough start in RPBE, 4 runs (104 to 107 atoms): 78 to 97 s each on 16 vCPUs (AMD EPYC, Intel Xeon).", "HSE06-D3(BJ) single point in VASP, after a rough start in RPBE, 4 runs (104 to 107 atoms): 137 to 185 s each on 32 vCPUs (AMD EPYC).", "r²SCAN+rVV10 force constants by finite differences in VASP, 4 runs (104 to 107 atoms): 2,356 to 4,381 s each on 32 vCPUs (AMD EPYC, Intel Xeon).", "r²SCAN+rVV10 force constants by finite differences in VASP (3 atoms): 425 s on 8 vCPUs (Intel Xeon)."]}